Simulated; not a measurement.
{"material": "amorphous Ge₈Se₉₂", "family": "selector and phase-change alloys", "design": {"base": "Se", "second": "Ge", "second_percent": 8, "third": null, "third_percent": 0, "fourth": null, "fourth_percent": 0}, "nominal_atomic_percent": {"Ge": 8.0, "Se": 92.0}, "method": "One cell of this glass, which learned potentials quenched from the melt and DFT then relaxed. One cell's values scatter about the glass's. The melts were cooled under a load, which was chosen to bring six trial glasses near their measured densities. So fast a quench leaves more disorder than a real glass has, and the composition may really crystallise or unmix. VASP then calculated the cells in r²SCAN+rVV10 at one k-point, without spin. A cell counts as relaxed if no force is over 0.15 eV/Å. A learned potential proposes how the ions follow a strain or a field, and directions in which it slides are pinned. That can leave one cell's modulus a fifth too high. The moduli are Voigt's averages, an upper bound. Neighbours are counted within 0.4 Å of the sum of their covalent radii but not across four-membered rings, and their means are over the atoms. The mean bond length averages each kind of bond's median. The formation energy is from the elements' crystals and molecules, whose runs had their own cutoff and k-meshes, with no correction. The electrons' responses are plain r²SCAN's. The spectrum is of independent electrons on a finer mesh, with the empty bands raised by HSE06's shift. Tauc's line is fitted where α is 100,000 to 400,000 per cm. The index is at 1550 nm, from that spectrum alone. The index leaves out the defects' absorption, below the Tauc gap or under 0.25 eV in r²SCAN. A nearly gapless cell's index can be a fifth from the others'.", "check_against_measurements": {"summary": "Against measurements on chalcogenide films and glasses, this method's mean error, and its root-mean-square error in a change, were: density 3% low and 4% (32 cases, and 1 with no value); Young's modulus 14% low and 20% (32 cases); index 7% high and 11% (18 cases); dielectric constant κ 4% high and 24% (8 cases, and 2 with no value); Tauc gap 22% low and 29% (27 cases). Over amorphous materials of all sorts, they were 1% high and 2% for 50 bond lengths, and 1% high and 13% for 53 coordination numbers. Between like materials the Tauc gap did no better than predicting no change. There were too few cases to judge dielectric constant κ. No formation energy or thermal conductivity was compared.", "properties": {"density": {"bar": "met", "least_change_taken_as_resolved": "10%"}, "Young's modulus": {"bar": "missed, with an error in a change of 20%, against a bar of 13% and 44% for predicting no change", "least_change_taken_as_resolved": "22%"}, "refractive index": {"bar": "missed, with an error in a change of 11%, against a bar of 3.5% and 22% for predicting no change", "least_change_taken_as_resolved": "13%"}, "mean bond length": {"bar": "missed, with an error in a change of 2.7% among films, against a bar of 2% and 22% for predicting no change", "least_change_taken_as_resolved": "4%"}, "mean coordination number": {"bar": "missed, with an error in a change of 13% (15% among films), against a bar of 10% and 69% for predicting no change", "least_change_taken_as_resolved": "17%"}}, "failed": {"Tauc gap, between like materials": "an error in a change of 29%, against a bar of 9% and 24% for predicting no change"}}, "atoms_in_the_cell": {"Ge": 8, "Se": 92}, "density_g_per_cm3": 4.209, "youngs_modulus_gpa": 13.627, "mean_coordination": 2.16, "mean_bond_length_angstrom": 2.365, "formation_energy_ev_per_atom": 0.01, "bulk_modulus_gpa": 10.763, "shear_modulus_gpa": 5.286, "failures": [], "structure_from_the_learned_potential": {"cubic_cell_side_angstrom": 14.494, "positions_angstrom": {"Ge": [[0.981, 5.154, 6.581], [13.192, 10.924, 8.097], [7.169, 9.444, 3.054], [9.463, 6.951, 13.691], [4.059, 6.35, 10.836], [3.922, 6.898, 13.861], [12.879, 9.572, 11.291], [13.072, 3.588, 8.258]], "Se": [[9.258, 5.08, 0.668], [11.16, 3.97, 9.563], [5.601, 7.67, 3.186], [1.279, 5.777, 8.89], [2.02, 6.861, 5.357], [2.209, 6.234, 12.33], [8.241, 9.857, 5.149], [5.091, 0.785, 10.202], [6.425, 12.87, 12.373], [7.473, 12.981, 2.871], [7.865, 8.002, 10.549], [0.558, 4.146, 2.869], [3.995, 13.17, 6.731], [8.649, 3.007, 12.062], [5.815, 11.32, 2.505], [11.994, 12.68, 3.38], [6.927, 5.749, 3.27], [8.261, 12.449, 13.696], [2.565, 12.883, 4.849], [10.1, 12.565, 12.107], [14.166, 13.244, 2.661], [0.975, 9.234, 2.451], [9.385, 1.723, 7.024], [10.872, 1.877, 5.223], [13.358, 2.427, 2.955], [5.382, 8.249, 8.094], [12.812, 11.726, 10.284], [7.908, 7.683, 6.067], [13.057, 0.312, 13.356], [10.303, 12.878, 7.1], [13.228, 8.372, 5.298], [14.392, 8.87, 8.345], [2.773, 0.866, 10.392], [9.349, 6.366, 11.372], [1.871, 2.978, 6.031], [9.734, 7.513, 7.491], [12.126, 1.732, 11.778], [5.72, 1.905, 6.858], [5.787, 6.309, 12.497], [2.048, 13.567, 11.734], [14.447, 12.419, 6.765], [12.742, 7.831, 9.663], [3.738, 8.457, 9.822], [6.57, 4.167, 6.825], [9.742, 3.092, 3.559], [9.512, 14.094, 10.468], [4.087, 5.735, 5.882], [9.256, 9.174, 9.101], [4.414, 9.494, 6.391], [11.201, 10.723, 6.778], [4.173, 4.454, 9.431], [10.786, 12.925, 1.4], [0.497, 1.596, 13.886], [8.577, 12.842, 8.71], [2.753, 1.324, 2.51], [3.517, 5.543, 1.272], [13.76, 10.276, 1.107], [6.526, 4.284, 9.163], [5.633, 11.528, 6.341], [3.623, 3.526, 14.491], [6.962, 4.964, 1.062], [2.129, 14.431, 13.912], [11.931, 8.284, 3.361], [3.442, 13.57, 2.809], [0.414, 11.076, 13.759], [7.904, 8.689, 14.134], [7.473, 13.91, 4.996], [3.59, 3.818, 4.616], [13.905, 0.319, 9.305], [9.506, 3.916, 7.872], [10.699, 3.195, 13.082], [0.475, 9.209, 12.329], [4.094, 9.106, 0.264], [0.404, 9.964, 4.545], [0.383, 3.801, 9.796], [0.003, 0.669, 3.992], [13.112, 5.079, 6.432], [9.038, 9.213, 1.644], [13.924, 5.486, 1.36], [11.616, 7.828, 14.194], [8.748, 1.555, 2.102], [3.662, 10.562, 12.97], [7.156, 1.552, 13.317], [5.464, 2.356, 11.972], [4.764, 2.155, 1.456], [11.992, 6.068, 2.612], [11.107, 9.705, 12.837], [10.617, 0.714, 0.906], [13.154, 1.397, 7.365], [5.557, 10.808, 11.617], [5.894, 1.239, 4.673], [1.231, 13.625, 8.348]]}}, "structure_relaxed_by_dft": {"cubic_cell_side_angstrom": 14.574, "positions_angstrom": {"Ge": [[0.922, 5.025, 6.535], [13.476, 11.192, 8.309], [7.459, 9.46, 2.851], [9.418, 6.764, 13.441], [3.983, 6.564, 10.743], [3.647, 7.069, 13.815], [13.121, 9.883, 11.5], [13.037, 3.415, 8.254]], "Se": [[9.386, 5.008, 0.471], [11.33, 4.486, 9.504], [5.819, 7.753, 2.908], [1.006, 5.711, 8.811], [1.731, 6.802, 5.189], [2.021, 6.629, 12.111], [8.47, 9.939, 4.97], [5.367, 1.064, 10.34], [6.534, 12.925, 12.558], [7.777, 12.959, 2.92], [7.763, 8.015, 10.521], [0.224, 4.222, 2.529], [4.075, 13.158, 6.629], [9.492, 2.787, 11.785], [6.109, 11.359, 2.323], [11.817, 12.899, 3.688], [7.017, 5.749, 3.082], [8.315, 12.469, 13.924], [2.556, 13.036, 4.812], [10.261, 12.639, 12.409], [14.07, 13.382, 3.195], [0.429, 9.056, 2.71], [9.546, 1.912, 7.128], [10.869, 1.967, 5.177], [13.353, 2.294, 2.451], [5.535, 8.367, 7.962], [13.106, 12.042, 10.488], [7.994, 7.798, 5.929], [13.288, 0.008, 13.566], [10.353, 12.804, 7.33], [13.256, 8.327, 5.796], [0.322, 9.284, 8.581], [3.071, 1.201, 10.671], [8.691, 5.974, 11.305], [2.251, 3.032, 6.284], [9.757, 7.478, 7.41], [12.998, 1.925, 12.234], [5.737, 1.86, 6.765], [5.556, 6.436, 12.555], [2.221, 13.754, 11.569], [14.451, 12.842, 6.9], [13.302, 8.143, 9.881], [3.95, 8.696, 9.713], [6.562, 4.149, 6.68], [9.634, 3.114, 3.564], [9.581, 14.051, 10.712], [3.934, 5.977, 5.432], [9.451, 8.963, 9.209], [4.483, 9.447, 6.182], [11.472, 10.734, 7.047], [4.14, 4.701, 9.27], [10.898, 13.038, 1.55], [0.669, 0.662, 0.155], [8.695, 12.707, 8.989], [2.808, 1.456, 2.649], [3.165, 5.717, 1.143], [13.184, 9.928, 1.466], [6.529, 4.474, 8.974], [5.658, 11.503, 6.105], [3.352, 3.664, 14.512], [7.097, 4.803, 0.953], [2.295, 13.718, 13.898], [11.653, 8.204, 4.061], [3.388, 13.712, 2.745], [14.333, 11.29, 14.534], [8.065, 8.635, 14.041], [7.603, 13.891, 5.046], [3.553, 3.863, 4.486], [14.243, 0.522, 9.686], [9.632, 4.166, 7.837], [11.292, 3.221, 13.223], [0.432, 9.687, 12.951], [3.807, 9.284, 0.142], [0.142, 9.976, 4.8], [0.512, 3.467, 9.475], [14.339, 0.914, 4.133], [13.212, 4.485, 6.137], [9.316, 9.138, 1.424], [13.229, 5.658, 1.586], [11.706, 7.444, 13.468], [8.741, 1.495, 2.122], [3.642, 10.6, 12.773], [7.748, 1.829, 13.19], [5.981, 2.69, 11.994], [4.631, 2.368, 1.355], [11.616, 6.019, 3.282], [11.095, 9.651, 12.706], [10.649, 0.728, 0.942], [12.478, 1.087, 8.255], [5.71, 10.864, 11.708], [6.034, 1.121, 4.614], [1.325, 14.04, 8.282]]}}, "run_times": ["melt and quench on a learned NEP in LAMMPS, and an anneal on PET-MAD-S 1.6, 6 runs (100 atoms): 702 to 1,463 s each on 4 vCPUs (AMD EPYC, Intel Xeon).", "r²SCAN+rVV10 relaxation in VASP, 6 runs (100 atoms): 547 to 2,781 s each on 16 vCPUs (AMD EPYC, Intel Xeon).", "r²SCAN response to a field in VASP, with no result, 2 runs: 156 to 4,173 s each on 16 vCPUs (AMD EPYC, Intel Xeon).", "r²SCAN+rVV10 elastic constants in VASP, 6 runs (100 atoms): 641 to 1,392 s each on 16 vCPUs (AMD EPYC, Intel Xeon).", "HSE06 levels in VASP, 4 runs (100 atoms): 151 to 530 s each on 16 vCPUs (AMD EPYC, Intel Xeon).", "r²SCAN optical spectrum in VASP, 4 runs (100 atoms): 411 to 711 s each on 16 vCPUs (Intel Xeon).", "r²SCAN response to a field in VASP, 2 runs (100 atoms): 1,929 to 1,934 s each on 16 vCPUs (AMD EPYC, Intel Xeon).", "r²SCAN+rVV10 force constants in VASP, 2 runs (100 atoms): 396 to 436 s each on 16 vCPUs (AMD EPYC, Intel Xeon)."]}